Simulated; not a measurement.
{"formula": "Cu3Nb2O8", "space_group": "P-1", "property": "pair of antisites", "of": {"defect": "Cu and Nb on each other's sites", "charge": 0}, "method": {"name": "r²SCAN supercell, relaxed in a fixed cell", "program": "dft", "known_error": "It wasn't checked against measurement; in seven tests a larger cell changed it by up to 0.34 eV, and may change it by more where the two atoms aren't neighbours or leave their sites."}, "notes": ["Two nearby atoms of unlike elements, from among Cu and Nb, were exchanged in an antiferromagnetic supercell of 104 atoms that repeats every 10.9 Å, and all atoms were relaxed in the fixed cell.", "Only the neutral defect was calculated, though in a crystal with a gap a charged one may cost less.", "An element's sites are numbered in the order in which the structure lists them.", "The remaining notes are on the crystal's structure and ground state.", "r²SCAN can choose the wrong magnetic order, or give one to a crystal that really has none."], "caution": "The crystal's structure or ground state is in some doubt; see the notes after the results.", "structure": {"cell": {"a": 5.185, "b": 5.467, "c": 6.037, "alpha": 73.08, "beta": 82.57, "gamma": 66.14}, "sites": [["Cu", "1a", 0, 0, 0], ["Cu", "2i", 0.4613, 0.0685, 0.24], ["Nb", "2i", 0.2202, 0.542, 0.6538], ["O", "2i", 0.1711, 0.3112, 0.4008], ["O", "2i", 0.2384, 0.2021, 0.8987], ["O", "2i", 0.2655, 0.7448, 0.833], ["O", "2i", 0.3621, 0.7379, 0.3689]], "relaxed_in": "r²SCAN", "starting_structure": "a calculated one from the Materials Project"}, "values": {"energy_to_exchange_two_nearby_atoms_eV": 2.27}, "ground_state": {"method": "r²SCAN", "program": "dft", "energy_above_hull_meV_per_atom": 28, "magnetic_order": "antiferromagnetic"}, "notes_on_the_results": {"notes": ["The cheapest pair is Cu2–Nb (2.97 Å), whose exchange takes 2.27 eV.", "The mean distance to the atoms that were nearest to each site goes from 1.97 to 1.98 Å with Nb on Cu2's site (4 O, which end at 1.83 to 2.11 Å) and from 1.92 to 2.05 Å with Cu on Nb's site (4 O, which end at 1.80 to 2.65 Å). The distances that shorten by 0.4 Å or more, to under 3.6 Å, are 1 Nb–O from 2.81 to 2.03 Å, 2 Cu–Cu from 3.44 to 2.90 Å, 1 Cu–O from 3.85 to 3.11 Å, 1 Cu–O from 3.57 to 3.16 Å, 1 Cu–O from 3.95 to 3.31 Å, 1 O–O from 3.32 to 2.86 Å and 1 more, which may include new bonds. One Cu atom moves by 0.8 Å.", "The exchanged atoms' moments: Cu +0.6 μB, against −0.7 on its own site. Each is counted in a sphere whose size follows the atom's shortest bond, so part of a change can come from that. It has a net moment of 2.00 μB. The crystal's gap in r²SCAN is 1.08 eV, and the swap leaves 1.0 electrons in it, about 0.4 eV above the valence band. Further filled levels lie up to about 0.2 eV above the valence band.", "A learned potential (PET-OMat) gave DFT its first guesses, and found no other low minimum by pushing the atoms around this pair, leaving aside any in which it goes back. Also relaxed: Cu1–Nb (3.47 Å), 0.18 eV higher; Cu2–Nb (3.40 Å), 0.29 eV higher; Cu1–Nb (3.60 Å), 0.50 eV higher.", "The remaining notes are on the crystal's structure and ground state.", "Without a U, the gap in r²SCAN of a compound with moments on an open d shell can be several times too narrow."]}, "run_times": {"this_property": ["The learned potential PET-OMat, relaxations of a supercell with an antisite pair (104 atoms, 4 defect positions): 98 s on 16 vCPUs (AMD EPYC).", "r²SCAN relaxation in a fixed cell, 7 runs (104 atoms, 8 k-points, spin-polarised): from 2.4 min (5 steps) to 5.2 min (13 steps) on 16 vCPUs (AMD EPYC), summing to 23 min.", "r²SCAN single point, 15 runs (spin-polarised): from 8 s (26 atoms, 32 k-points) to 3.2 min (104 atoms, 18 k-points) on 16 vCPUs, summing to 22 min.", "Together these used 12 vCPU-hours.", "Its runs, timed or not, include those on the perfect crystal."]}}